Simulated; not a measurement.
{"formula": "Sr2Ca2Ag15", "space_group": "R-3m", "property": "relaxed structure and formation energy", "method": {"name": "r²SCAN", "program": "dft", "known_error": "On alloys and other crystals with few anions or none in our tests, it missed measured formation enthalpies by 0.05 eV per atom and volumes by 1.5% on average. Its competing phases and elements may have used any of our builds. Put on one zero, their energies agreed within 0.13 meV per atom in nine of ten, but about one magnetic run in fifty ended in another state."}, "notes": ["A learned potential took the relaxation's first steps, and DFT finished it. No distortion of lower symmetry was looked for, except any that an order of spins or orbitals brings, so the crystal may be unstable against one.", "The hull is built from a list of measured and predicted phases of these elements, in the same method. Most of those were relaxed by a learned potential and then loosely by DFT, which in a few left the potential's cell as it was.", "In our tests the cohesive energies of 22 transition metals missed by 0.4 eV per atom on average, and a compound carries its elements' errors in proportion.", "The states at the Fermi level are averaged over about 0.1 eV.", "A label such as Ag1 counts that element's sites, in the structure's order.", "The formation energy is relative to fcc Sr (ferromagnetic in r²SCAN, unlike the real metal; the moments lower that metal by about 8 meV per Sr atom), fcc Ca and fcc Ag.", "Our list of phases has no other structure of this formula, so none was compared."], "values": {"formation_energy_eV_per_atom": -0.154, "energy_above_hull_meV_per_atom": 56, "cohesive_energy_eV_per_atom": 2.83, "band_gap_eV": 0.0, "states_at_fermi_level_per_eV_per_atom": 0.38, "unenhanced_sommerfeld_coefficient_mJ_per_K2_per_mol_of_atoms": 0.89, "density_g_per_cm3": 7.75, "volume_Å3_per_atom": 21.12, "magnetic_order": "none", "dimensions_of_bonding": 3, "is_polar": false, "nearest_neighbours_Å": {"Ag–Ag": 2.8, "Ca–Ag": 2.95, "Sr–Ag": 3.35}, "neighbours": {"Sr": "18 Ag at 3.35 to 3.93 Å and 1 Ca at 3.63 Å", "Ca": "12 Ag (3 at 2.95, 3 at 3.07 and 6 at 3.32 Å), 1 Ca at 3.11 Å and 1 Sr at 3.63 Å", "Ag1": "8 Ag (4 at 2.85 and 4 at 2.86 Å), 2 Ca at 2.95 Å and 2 Sr at 3.93 Å [icosahedron]", "Ag2": "8 Ag at 2.86 to 3.05 Å, 2 Ca at 3.32 Å and 2 Sr at 3.43 Å", "Ag3": "8 Ag at 2.80 to 3.05 Å, 1 Ca at 3.07 Å and 3 Sr (1 at 3.35, 1 at 3.63 and 1 at 3.82 Å) [distorted icosahedron]"}, "lowest_mixture_of_other_formulas": [{"formula": "Ca2Ag7", "space_group": "Cmcm", "share_of_atoms": 0.474, "formation_energy_eV_per_atom": -0.218, "structure_is_from": "the Materials Project"}, {"formula": "SrAg5", "space_group": "P6/mmm", "share_of_atoms": 0.421, "formation_energy_eV_per_atom": -0.181, "structure_is_from": "the Materials Project"}, {"formula": "SrAg2", "space_group": "Imma", "share_of_atoms": 0.105, "formation_energy_eV_per_atom": -0.287, "structure_is_from": "the Materials Project"}], "energy_above_that_mixture_meV_per_atom": 56}, "structure": {"cell": {"a": 9.75, "c": 14.62}, "sites": [["Sr", "6c", 0, 0, 0.3547], ["Ca", "6c", 0, 0, 0.1063], ["Ag", "9d", 0.5, 0, 0.5], ["Ag", "18f", 0.3009, 0, 0], ["Ag", "18h", 0.1636, 0.8364, 0.4848]], "relaxed_in": "r²SCAN", "before_relaxation": {"source": "a calculated one from the Alexandria database", "space_group": "R-3m", "cell": {"a": 9.864, "c": 14.749}, "sites": [["Sr", "6c", 0, 0, 0.3554], ["Ca", "6c", 0, 0, 0.1071], ["Ag", "9d", 0.5, 0, 0.5], ["Ag", "18f", 0.3017, 0, 0], ["Ag", "18h", 0.1635, 0.8365, 0.4859]]}}, "notes_on_the_results": {"notes": ["No lower state came from starting with parallel spins."]}, "run_times": {"relaxation_and_ground_state": ["The learned potential PET-MAD, first guess at the structure, which DFT may not use (19 atoms): 13 s on 4 vCPUs (AMD EPYC).", "r²SCAN single point, 2 runs (19 atoms): 16 s (108 k-points, light settings) and 23 s (3×3×3 k-mesh, spin-polarised) on 4 vCPUs (Intel Xeon).", "r²SCAN single point, 3 runs (19 atoms): from 11 s (108 k-points, spin-polarised, light settings) to 30 s (200 k-points) on 16 vCPUs (Intel Xeon), summing to 58 s.", "r²SCAN relaxation (19 atoms, 108 k-points, 5 steps): 20 s on 16 vCPUs (Intel Xeon).", "r²SCAN single point with band energies (19 atoms, 112 k-points, bands at 101 k-points): 40 s on 16 vCPUs (Intel Xeon).", "Together these used 35 vCPU-minutes."]}}